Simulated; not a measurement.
{"property": "core-level binding energies and their shifts (XPS)", "surface": "α-cristobalite SiO₂(101) with 4.9 single silanols per nm²", "species": "Ni(acac)2 (bis(acetylacetonato)nickel), adsorbed whole. No atom of it is within bonding distance of the surface. It accepts 2 hydrogen bonds.", "structure_from": "r²SCAN+rVV10 in our DFT code relaxed it, after a search with a learned potential. It's the lowest structure found in which the adsorbate stays whole, and its reactions, which may lead lower, weren't searched for. In that functional it lies at -1.46 eV from the clean slab and the free adsorbate.", "series": ["Core levels after adsorption of compounds of Ni on α-cristobalite SiO₂(101) with 4.9 single silanols per nm², changing the ligands", "Core levels after adsorption of the compounds M(acac)2 on α-cristobalite SiO₂(101) with 4.9 single silanols per nm², changing the central atom M", "Core levels after adsorption of Ni(acac)2 on the metals, nitrides and oxides that meet in selective deposition, changing the surface"], "slab": "The slab was cut from the bulk crystal, with two sheets of tetrahedra. Its lowest layers are held at the bulk's places, and their cut bonds are capped with H. Its top was annealed with the learned potential PET-MAD-S 1.6, and r²SCAN+rVV10 then chose among several forms. Here its cell has 68 O, 32 Si, 30 H, Ni and 10 C in all, on 1.63 nm², which makes 0.61 of the added species per nm².", "definition": "A binding energy is the energy that takes one electron out of that atom's core shell, with the other electrons relaxed and the nuclei held, as in the main line of an X-ray photoelectron spectrum (XPS). It counts from the clean face's vacuum level, with the substrate's own lines held where they are on the clean face, as spectra are aligned in practice. A measured spectrum counts from the sample's Fermi level, and so lies several eV lower, so it's the distances between the lines here, the substrate's included, that compare with one. A shift is this line less the other, so that a positive one is a higher binding energy. Its initial-state part is the change in the depth of the shell's Kohn–Sham level without a hole, and its final-state part is the rest, which is negative where the hole is better screened. Satellites, multiplets and vibrations are left out.", "method": "Plane-wave PAW DFT in VASP 6.6.1, in r²SCAN, HSE06 and PBEsol, all on that one structure, with a cutoff of 450 eV, real-space projectors, Gaussian smearing of 0.05 eV, the Γ point, and the Coulomb kernel cut off across the vacuum. The PAW files are O, Si_GW, H, Ni and C. Each energy is the difference of two self-consistent total energies, with and without the hole (ΔSCF). The hole is spherical and has no spin, and the rest of the core is frozen. The runs have no spin. The electron leaves the slab. Our own classical correction turns the thin slab, with a hole in every cell, into a thick solid with one hole. It treats the hole as a charge in a layered dielectric (after Komsa and Pasquarello, Phys. Rev. Lett. 110, 095505, 2013), whose permittivity is the slab's own answer to a field in r²SCAN. With a hole the bands' fillings are held, with few or no empty bands, so VASP's warnings of too few bands and of their order are expected. The energy is minimised until a step gains under 3 meV, or for at most 16 steps (twice, if those still gain over 30), in PBEsol from the ground state's orbitals, and then in each other functional from the last one's. That aims at the state which grows out of the ground state, though where the hole pulls an empty level down, electrons can drift into it. Charges are Bader's, from critic2, and count the hole's own. They're only a rough guide to a shift, since a hole makes its atom's basin swell, and the border between two atoms of one element moves easily. So a species' gain of Bader electrons overstates what the hole draws from the slab, most of all where its atom is bonded to the surface. A bond here is a distance within about 0.4 Å of the sum of two covalent radii.", "scale": "The calculation gives only differences, so each functional is made to match one measured line of each element, which no shift depends on: Ni 2p3/2 at 852.8 eV from the Fermi level in NiAl (as given by Hsu et al., 1988), with HSE06 made to match r²SCAN on Ni(CO)4 gas instead; O 1s at 539.9 eV in H2O gas (as given by Ozaki et al., 2016); C 1s at 290.84 eV in CH4 gas (as given by Wang and Chong, 2025); Si 2p3/2 at 107.1 eV in SiH4 gas (our estimate from the 107.3 eV that Ozaki et al., 2016 give for Si 2p, which we take for the doublet's centre). ", "known_errors": "Our lab check was on OH, water and small molecules on oxides, half of them on TiO₂. r²SCAN missed 14 measured shifts between two lines of one element in one sample by 0.30 eV on average, or 11% of their mean size (HSE06 by 0.31 eV and PBEsol by 0.29 eV), and by 1.1 at most, and had the right sign in 14 of the 14 of 0.2 eV or more. It missed 4 distances between lines of unlike elements by 0.34 eV on average, or 0.16% (HSE06 by 0.26 eV and PBEsol by 0.53 eV), and by 0.5 at most. That met our own marks. It had no case like this one, with such a species on this sort of substrate, so these values' errors may be larger. A transition metal's own line in a compound is less sure: r²SCAN missed 6 measured shifts of Ti, Cr, Fe and Co between gases by 0.45 eV on average, or 18% (HSE06 by 0.30 eV). The scale of Ni is set in a metallic crystal, and carries over to other materials less well. On such scales r²SCAN's binding energies of gases were off from measurements by -0.1 to +0.1 eV for Sn, -1.2 to -0.3 eV for Ti, -1.1 to -0.3 eV for Cr, +0.3 to +0.4 eV for Fe and +0.2 to +0.9 eV for Co (at most 0.3%), and no other element was tested. A distance between such a line and another element's has that error too, and shifts between like compounds should be surer. On the molecules by which we chose the PAW files, r²SCAN's shifts differed on average from those of all-electron PySCF, whose whole core relaxes, by 0.08 eV for Ni (8%; 3 molecules; 0.23 eV in the final-state part alone), 0.03 eV for O (2%; 8 molecules; 0.05 eV in the final-state part alone), 0.05 eV for C (1%; 10 molecules; 0.03 eV in the final-state part alone) and 0.18 eV for Si (7%; 6 molecules; 0.11 eV in the final-state part alone). In tests on a few insulators and semiconductors, a line moved by 0.03 eV on average and 0.16 at most with the holes twice as far apart, at the same coverage (21 holes, in PBEsol); by 0.03 eV on average and 0.10 at most with a thicker slab (9 holes, in PBEsol); by 0.01 eV on average and 0.08 at most with a finer k-mesh (15 holes, in PBEsol); by 0.03 eV on average and 0.13 at most with a cutoff of 600 eV and exact projectors (9 holes, in r²SCAN). Between our thin slabs of one compound, the distance of the substrate's own lines from each other varies by up to about 0.4 eV (0.7 in SrTiO₃). No shift of a surface species from a free molecule was checked against measurements, and such a one also has the error of the face's vacuum level. The lines are for this coverage, and include the field of the species in the other cells. In three PBEsol tests outside metals, a quarter of the coverage moved a line by 0.14 to 0.37 eV, or 14 to 27% of the species' change to the vacuum level. A line also depends on its structure: bonds 0.02 Å shorter moved one molecule's Hf 4f by 0.22 eV.", "substrate": {"about": "Its own lines are of a hole on one atom near the clean slab's middle, which is only 4 Å under its outermost atoms, moved by their initial-state shifts to the mean of that element's atoms there.", "binding_energy_eV": {"Si 2p3/2": {"r²SCAN": 108.64, "HSE06": 108.69, "PBEsol": 108.4}, "O 1s": {"r²SCAN": 537.97, "HSE06": 537.95, "PBEsol": 537.94}}, "electronic_permittivity_in_the_slab's_middle_in_r²SCAN": 2.2, "change_of_the_vacuum_level_from_the_clean_face's_in_r²SCAN_eV": -0.77}, "lines": [{"line": "Ni 2p3/2", "atom": "Ni1", "which_is": "Ni in Ni(acac)2 (which has no bond to the surface), bonded to 4 O", "atoms_like_it_with_itself": 1, "bond_lengths_ang": {"O": [1.82, 1.83, 1.83, 1.84]}, "height_over_the_clean_face's_outermost_heavy_atom_ang": 1.8, "doubt": "The functionals differ by over 1 eV, which is far more than usual.", "binding_energy_eV": {"r²SCAN": 860.56, "HSE06": 861.88, "PBEsol": 860.15}, "shifts": [{"from": "free Ni(acac)2's Ni bonded to 4 O", "eV": {"r²SCAN": 0.77, "HSE06": 0.8, "PBEsol": 0.73}, "initial-state_part_in_r²SCAN_eV": 1.23, "final-state_part_in_r²SCAN_eV": -0.46}], "in_r²SCAN": {"bader_charge_without_and_with_the_hole_e": [1.06, 1.12], "species'_gain_of_bader_electrons_with_the_hole": 0.08, "correction_for_the_hole's_images_already_included_eV": 2.24}}, {"line": "O 1s", "atom": "O2", "which_is": "O in Ni(acac)2 (which has no bond to the surface), bonded to C and Ni", "atoms_like_it_with_itself": 4, "bond_lengths_ang": {"C": [1.27], "Ni": [1.82]}, "height_over_the_clean_face's_outermost_heavy_atom_ang": 1.7, "binding_energy_eV": {"r²SCAN": 537.93, "HSE06": 537.88, "PBEsol": 538.03}, "shifts": [{"from": "the substrate's own line", "eV": {"r²SCAN": -0.04, "HSE06": -0.07, "PBEsol": 0.09}, "initial-state_part_in_r²SCAN_eV": 0.83, "final-state_part_in_r²SCAN_eV": -0.87}, {"from": "free Ni(acac)2's O bonded to C and Ni", "eV": {"r²SCAN": 0.85, "HSE06": 0.85, "PBEsol": 0.82}, "initial-state_part_in_r²SCAN_eV": 1.38, "final-state_part_in_r²SCAN_eV": -0.53}], "in_r²SCAN": {"bader_charge_without_and_with_the_hole_e": [-1.12, -0.7], "species'_gain_of_bader_electrons_with_the_hole": 0.07, "range_of_the_like_atoms'_initial-state_shifts_from_this_one_eV": [-0.07, 0.02], "correction_for_the_hole's_images_already_included_eV": 2.24}}, {"line": "C 1s", "atom": "C3", "which_is": "C in Ni(acac)2 (which has no bond to the surface), bonded to O and 2 C", "atoms_like_it_with_itself": 4, "bond_lengths_ang": {"O": [1.28], "C": [1.39, 1.49]}, "height_over_the_clean_face's_outermost_heavy_atom_ang": 2.0, "doubt": "Its energy was slow to settle, probably as electrons drifted into a level that the hole pulls down. So every functional's value may include some or all of that transfer, and a measured line may be split, or lie higher. ", "binding_energy_eV": {"r²SCAN": 292.53, "HSE06": 292.89, "PBEsol": 292.45}, "shifts": [{"from": "free Ni(acac)2's C bonded to O and 2 C", "eV": {"r²SCAN": 0.64, "HSE06": 0.62, "PBEsol": 0.61}, "initial-state_part_in_r²SCAN_eV": 1.19, "final-state_part_in_r²SCAN_eV": -0.55}], "in_r²SCAN": {"bader_charge_without_and_with_the_hole_e": [0.67, -0.38], "species'_gain_of_bader_electrons_with_the_hole": 0.08, "range_of_the_like_atoms'_initial-state_shifts_from_this_one_eV": [-0.03, 0.09], "correction_for_the_hole's_images_already_included_eV": 2.24}}, {"line": "C 1s", "atom": "C4", "which_is": "C in Ni(acac)2 (which has no bond to the surface), bonded to 3 H and C", "atoms_like_it_with_itself": 4, "bond_lengths_ang": {"H": [1.09, 1.09, 1.09], "C": [1.5]}, "height_over_the_clean_face's_outermost_heavy_atom_ang": 1.9, "binding_energy_eV": {"r²SCAN": 290.78, "HSE06": 290.83, "PBEsol": 290.74}, "shifts": [{"from": "free Ni(acac)2's C bonded to 3 H and C", "eV": {"r²SCAN": 0.24, "HSE06": 0.23, "PBEsol": 0.21}, "initial-state_part_in_r²SCAN_eV": 0.81, "final-state_part_in_r²SCAN_eV": -0.57}], "in_r²SCAN": {"bader_charge_without_and_with_the_hole_e": [0.03, -1.13], "species'_gain_of_bader_electrons_with_the_hole": 0.05, "range_of_the_like_atoms'_initial-state_shifts_from_this_one_eV": [-0.04, 0.02], "correction_for_the_hole's_images_already_included_eV": 2.24}}, {"line": "C 1s", "atom": "C5", "which_is": "C in Ni(acac)2 (which has no bond to the surface), bonded to H and 2 C", "atoms_like_it_with_itself": 2, "bond_lengths_ang": {"H": [1.08], "C": [1.39, 1.39]}, "height_over_the_clean_face's_outermost_heavy_atom_ang": 2.0, "binding_energy_eV": {"r²SCAN": 289.92, "HSE06": 289.97, "PBEsol": 289.97}, "shifts": [{"from": "free Ni(acac)2's C bonded to H and 2 C", "eV": {"r²SCAN": 0.5, "HSE06": 0.49, "PBEsol": 0.48}, "initial-state_part_in_r²SCAN_eV": 1.0, "final-state_part_in_r²SCAN_eV": -0.5}], "in_r²SCAN": {"bader_charge_without_and_with_the_hole_e": [0.13, -1.26], "species'_gain_of_bader_electrons_with_the_hole": 0.08, "range_of_the_like_atoms'_initial-state_shifts_from_this_one_eV": [0.0, 0.27], "correction_for_the_hole's_images_already_included_eV": 2.24}}], "agreement_of_the_functionals": {"shifts_whose_sign_they_agree_on": 5, "shifts_whose_sign_they_disagree_on": 0, "other_shifts_within_0.1_eV_of_zero_in_one_or_more": 1, "their_mean_span": "0.06 eV, or 11% of the shifts' mean size"}, "clean_face's_top_atoms'_binding_energies_in_r²SCAN_eV": ["O bonded to H and Si, 0.3 Å deep: 538.52", "O bonded to 2 Si, 1.3 Å deep: 538.13", "O bonded to 2 Si, 1.9 Å deep: 538.04", "O bonded to 2 Si, 2.9 Å deep: 537.98"], "structure": {"about": "In Å, with z along the outward normal. The atoms with lines are numbered, and the rest of the species and the slab's nearest atoms follow.", "cell_ang": [[12.857, 0.0, 0.0], [-2.052, 12.692, 0.0], [0.0, 0.0, 22.0]], "atoms": ["Ni1 0.00 0.00 0.00", "O2 0.71 -1.68 -0.01", "C3 -2.75 -0.38 0.22", "C4 2.25 -3.44 0.09", "C5 -2.99 1.00 0.24", "C -3.87 -1.35 0.40", "O -1.59 -0.90 0.02", "C -2.01 1.95 0.00", "C -2.35 3.39 -0.13", "O -0.75 1.67 -0.13", "H -4.65 -0.93 1.03", "H -3.49 -2.28 0.82", "H -4.32 -1.55 -0.58", "H -4.01 1.33 0.35", "H -1.79 3.97 0.60", "H -3.42 3.57 0.00", "H -2.06 3.76 -1.12", "C 3.81 1.28 0.85", "C 2.70 0.34 0.51", "O 1.58 0.89 0.21", "C 2.93 -1.04 0.48", "C 1.93 -1.98 0.18", "H 4.65 0.76 1.31", "H 4.15 1.78 -0.06", "H 3.44 2.06 1.52", "H 3.91 -1.41 0.75", "H 2.32 -3.85 1.10", "H 1.47 -3.97 -0.44", "H 3.21 -3.61 -0.40", "H 0.13 2.64 -1.29", "H -1.44 -2.56 -0.93", "H 3.80 -0.57 -1.34", "H -4.15 -3.48 -1.68", "O 3.75 3.46 -1.64", "H 2.83 3.23 -1.47", "O 7.38 0.29 -1.67", "O -5.05 -3.47 -2.03", "O 10.16 4.18 -3.58", "O 0.16 6.46 -1.68", "O 0.45 3.12 -2.08", "O -1.59 -3.11 -1.71", "H 6.45 0.06 -1.58", "O 4.27 -0.18 -2.10", "O 1.55 8.21 -3.08", "H 0.18 5.50 -1.67", "O 9.36 6.13 -2.03", "O -1.03 8.03 -3.48", "O -0.11 -1.32 -3.06", "Si 10.05 2.63 -4.02", "Si 0.30 7.18 -3.13", "O 9.04 1.83 -3.04", "O 11.53 2.01 -3.82", "O -2.71 -1.49 -3.50"]}, "run_times": ["the ground state of a slab in VASP, in PBEsol and then r²SCAN and then HSE06, with its answer to a field (141 atoms): 1,198 s on 16 vCPUs (Intel Xeon).", "a core hole of a slab in VASP, in PBEsol and then r²SCAN and then HSE06, 5 runs (141 atoms): 1,073 to 1,455 s each on 16 vCPUs (AMD EPYC)."]}